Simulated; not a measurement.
{"formula": "Si", "space_group": "P6_3/mmc", "property": "self-trapping of a carrier as a small polaron", "of": {"carrier": "electron"}, "method": {"name": "r²SCAN supercell at one k-point, searched from several distortions in PBEsol, with the carrier's self-interaction avoided by taking its energy from an orbital of the distorted, neutral cell and its forces from a run with a twentieth of it", "program": "VASP 6.6.1, with our DFT code for the permittivities", "known_error": "In 34 cases in oxides and halides, of which only three were free holes, it agreed with measurement on whether a carrier traps itself."}, "caution": "The crystal's structure or ground state is in some doubt; see the notes after the results.", "structure": {"cell": {"a": 3.833, "c": 6.341}, "sites": [["Si", "4f", "1/3", "2/3", 0.0631]], "relaxed_in": "r²SCAN", "starting_structure": "a calculated one from the Materials Project"}, "values": {"trapping_energy_eV": 0.0}, "ground_state": {"method": "r²SCAN", "program": "our DFT code", "energy_above_hull_meV_per_atom": 13, "magnetic_order": "none"}, "notes_on_the_results": {"notes": ["The supercell has 48 atoms, and its images lie 9.9 Å apart. In that cell, at one mean-value k-point, away from Γ, VASP relaxed one starting distortion with PBEsol, in which it never bound the electron, and then that one with r²SCAN. In r²SCAN, at that k-point, the undistorted cell's lowest empty orbital is 100% on Si, counting only what lies within spheres about the atoms, which would miss much of it if it is s-like.", "No self-trapped electron was found. From the likeliest starting structure it spread too far to count as localised in both functionals, even when the forces that it exerts on the atoms were artificially increased. So the trapping energy is given as 0. A large polaron, wider than the cell, isn't ruled out.", "The remaining notes are on the crystal's structure and ground state.", "Another structure of this formula, a measured one (COD 4104917) in space group Fd-3m, lies 13 meV per atom below the crystal.", "At its size, the gap in r²SCAN is typically 20 to 40% too narrow, by our tests, and can be under half the real one."]}, "run_times": {"this_property": ["Our DFT code, r²SCAN single point (4 atoms, 144 k-points): 10 s on 4 vCPUs (Intel Xeon).", "Our DFT code, r²SCAN DFPT Γ-point phonons, permittivity and Born charges with their ground state (4 atoms, 320 k-points, 1,568-point k-mesh for the density and further k-points of its own for the field's response): 2.9 min on 4 vCPUs (Intel Xeon)."]}}